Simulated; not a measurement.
{"formula": "Sc2CoGaC", "space_group": "P4/mmm", "property": "orbital make-up of the electronic states", "method": {"name": "r²SCAN, with Löwdin's projections of the states", "program": "our DFT code", "known_error": "In our tests on 61 crystals, our DFT code and VASP agreed within 0.05 eV on a centre and 1 point on a share nine times in ten, but another choice of orbitals often changes a share by 10 to 60% of itself, and typically moves a centre by 0.1 eV, or by 0.3 for an early metal's d and 0.7 for a metal's p."}, "notes": ["Our DFT code projects the states on free atoms' orbitals, made orthogonal by Löwdin's method, and our own script averages over energy, so counts and shares are approximate.", "A shell's centre is the mean energy of the middle 80% of its filled states, over all its element's atoms, and its marks are the means around their 10% and 90% points. Its count includes its share of the bonds, so a formally empty shell has one too.", "Energies are from the Fermi level, and states are counted down to −12 eV, or −17 for Sc 3d, Ga 4s, Ga 4p and C 2p. A shell may have gaps between its marks, so its centre is a mean and needn't be a level. Weight in a distant band can pull a mark far out, and the centre too.", "Densities of states are of both spins, and are converged to about 5%, except beside narrow peaks and in dips. Those at the Fermi level are averaged over about 0.1 eV, so beside a steep edge they take in its tail.", "The rest of the states lies in shells that aren't named, such as most elements' outer s, or in no orbital, as between the atoms. Most metals' empty p shells aren't projected on, so their neighbours' counts and shares take in part of that weight.", "The d shell of Sc is wide enough to take in part of the neighbours' states, so its weight in the filled states and at the Fermi level can be too high.", "The remaining notes are on the crystal's structure and ground state.", "r²SCAN puts the magnetic metals Cr, Fe and Co too low in energy beside many of their compounds, so one that has been made can seem unstable, most of all where that element is among its competing phases.", "r²SCAN can give a metal moments that are too large, or that the real one lacks, and can choose the wrong order."], "structure": {"cell": {"a": 4.509, "c": 3.738}, "sites": [["Sc", "2e", 0, 0.5, 0.5], ["Co", "1a", 0, 0, 0], ["Ga", "1c", 0.5, 0.5, 0], ["C", "1b", 0, 0, 0.5]], "relaxed_in": "r²SCAN", "starting_structure": "a calculated one from the Alexandria database"}, "values": {"filled_shells": {"Sc 3d": {"electrons_per_atom": 1.8, "centre_eV": -2.44, "lower_mark_eV": -7.0, "upper_mark_eV": -0.5}, "Co 3d": {"electrons_per_atom": 7.6, "centre_eV": -2.69, "lower_mark_eV": -4.7, "upper_mark_eV": -1.0}, "Ga 4s": {"electrons_per_atom": 1.3, "centre_eV": -6.68, "lower_mark_eV": -7.5, "upper_mark_eV": -3.9}, "Ga 4p": {"electrons_per_atom": 2.6, "centre_eV": -2.21, "lower_mark_eV": -4.6, "upper_mark_eV": -0.7}, "C 2p": {"electrons_per_atom": 3.5, "centre_eV": -3.63, "lower_mark_eV": -5.6, "upper_mark_eV": -1.3}}, "states_at_the_fermi_level_per_eV_per_atom": 0.49, "mean_states_per_eV_per_atom_in_ranges_from_the_fermi_level": {"−1.5 to 0 eV": 0.59, "−0.3 to 0 eV": 0.39, "0 to 0.3 eV": 0.58, "0 to 1.5 eV": 0.68}, "shares_at_the_fermi_level_percent": {"Sc 3d": 44, "Co 3d": 28, "Ga 4p": 14, "C 2p": 8, "Ga 4s": 1, "the rest": 4}, "states_at_the_fermi_level_per_eV_per_atom_of_its_element": {"Sc 3d": 0.55, "Co 3d": 0.69, "Ga 4s": 0.029, "Ga 4p": 0.35, "C 2p": 0.19}}, "ground_state": {"method": "r²SCAN", "program": "our DFT code", "energy_above_hull_meV_per_atom": 55, "magnetic_order": "antiferromagnetic"}, "notes_on_the_results": {"notes": ["Within 1.5 eV of the Fermi level the density of states, per eV and atom and averaged over about 0.1 eV, is highest (1.42) at the upper end of that range. Within 1.5 eV of the Fermi level it is lowest (0.35) at −0.25 eV."]}, "run_times": {"this_property": ["Our DFT code, r²SCAN single point with density of states (10 atoms, 320 k-points, 2,160-point k-mesh for the density of states, spin-polarised): 35 s on 16 vCPUs (AMD EPYC)."]}}